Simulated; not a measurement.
{"series": "The ions of WF₅₋ₙClₙ, in the gas", "what_changes": "the number of F ligands that Cl replaces, n", "about": "These values are gathered from the members' own records, and the series may have further members that aren't given here. A pair of members is compared in the methods that have both. The methods disagree on it if two put it in opposite orders, each by more than any stated margin, and it's otherwise too close to tell if one is within that margin. Signs are counted likewise. A percentage is null where the mean size is within the margin. Agreement between methods doesn't show that they're right.", "quantities": [{"quantity": "the vertical ionisation energy, in eV", "methods_and_checks": ["Single points in PySCF, in a triple-zeta basis with diffuse functions (quadruple zeta for CCSD(T)), on ωB97X-D3(BJ) structures, with a shared spin–orbit shift and, unless the value is vertical, zero-point energy. A member may never have been made. The check that follows covers only the members that are marked as within it. On 24 measured vertical ionisation energies of transition metals' compounds (d⁰ and d¹⁰ halides and oxides, metallocenes and two carbonyls), ωB97M-V is off by a mean of 0.22 eV (2.3%), which passes the limit of 5% that was set beforehand, as do its trends."], "members": [{"member": "WF5", "ωB97M-V": 9.73, "PBE0-D3(BJ)": 9.57, "r²SCAN-D4": 9.14, "B2GP-PLYP-D3(BJ)": 9.43, "CCSD(T)": 9.54}, {"member": "WF4Cl", "ωB97M-V": 9.47, "PBE0-D3(BJ)": 9.27, "r²SCAN-D4": 8.9, "B2GP-PLYP-D3(BJ)": 9.13, "CCSD(T)": 9.26}, {"member": "WF3Cl2", "ωB97M-V": 9.42, "PBE0-D3(BJ)": 9.18, "r²SCAN-D4": 8.84, "B2GP-PLYP-D3(BJ)": 9.01, "CCSD(T)": 9.17}, {"member": "WF2Cl3", "ωB97M-V": 9.38, "PBE0-D3(BJ)": 9.1, "r²SCAN-D4": 8.79, "B2GP-PLYP-D3(BJ)": 8.92, "CCSD(T)": 9.1}, {"member": "WFCl4", "ωB97M-V": 9.17, "PBE0-D3(BJ)": 8.88, "r²SCAN-D4": 8.59, "B2GP-PLYP-D3(BJ)": 8.68, "CCSD(T)": 8.88}, {"member": "WCl5", "ωB97M-V": 8.97, "PBE0-D3(BJ)": 8.68, "r²SCAN-D4": 8.4, "B2GP-PLYP-D3(BJ)": 8.47, "CCSD(T)": 8.68}], "agreement": {"margin": 0.05, "all methods": {"on_each_member's_sign": {"agree": 6, "disagree": 0}, "on_each_pair's_order": {"agree": 13, "disagree": 0, "too_close_to_tell": 2}}, "PBE0-D3(BJ) against ωB97M-V": {"on_each_member's_sign": {"agree": 6, "disagree": 0}, "on_each_pair's_order": {"agree": 13, "disagree": 0, "too_close_to_tell": 2}, "mean_difference": -0.243, "mean_absolute_difference_as_percent_of_the_mean_size": 2.6, "mean_absolute_difference_in_changes_between_members_as_percent_of_their_mean_size": 20.3}, "r²SCAN-D4 against ωB97M-V": {"on_each_member's_sign": {"agree": 6, "disagree": 0}, "on_each_pair's_order": {"agree": 13, "disagree": 0, "too_close_to_tell": 2}, "mean_difference": -0.58, "mean_absolute_difference_as_percent_of_the_mean_size": 6.2, "mean_absolute_difference_in_changes_between_members_as_percent_of_their_mean_size": 3.4}, "B2GP-PLYP-D3(BJ) against ωB97M-V": {"on_each_member's_sign": {"agree": 6, "disagree": 0}, "on_each_pair's_order": {"agree": 13, "disagree": 0, "too_close_to_tell": 2}, "mean_difference": -0.417, "mean_absolute_difference_as_percent_of_the_mean_size": 4.5, "mean_absolute_difference_in_changes_between_members_as_percent_of_their_mean_size": 31.6}, "CCSD(T) against ωB97M-V": {"on_each_member's_sign": {"agree": 6, "disagree": 0}, "on_each_pair's_order": {"agree": 13, "disagree": 0, "too_close_to_tell": 2}, "mean_difference": -0.252, "mean_absolute_difference_as_percent_of_the_mean_size": 2.7, "mean_absolute_difference_in_changes_between_members_as_percent_of_their_mean_size": 16.2}}}, {"quantity": "the adiabatic ionisation energy, in eV", "methods_and_checks": ["Single points in PySCF, in a triple-zeta basis with diffuse functions (quadruple zeta for CCSD(T)), on ωB97X-D3(BJ) structures, with a shared spin–orbit shift and, unless the value is vertical, zero-point energy. A member may never have been made. Each ion has the lowest form that any start reached. Other isomers weren't searched for, and may lie lower. The check that follows covers only the members that are marked as within it. On 23 measured adiabatic ionisation energies of transition metals' compounds (small oxides, carbonyls, Cp compounds and three monofluorides), ωB97M-V is off by a mean of 0.22 eV (2.9%), which passes the limit of 5% that was set beforehand, as do its trends."], "members": [{"member": "WF5", "ωB97M-V": 9.18, "PBE0-D3(BJ)": 9.01, "r²SCAN-D4": 8.7, "B2GP-PLYP-D3(BJ)": 8.99, "CCSD(T)": 9.11}, {"member": "WF4Cl", "ωB97M-V": 9.0, "PBE0-D3(BJ)": 8.81, "r²SCAN-D4": 8.52, "B2GP-PLYP-D3(BJ)": 8.77, "CCSD(T)": 8.9}, {"member": "WF3Cl2", "ωB97M-V": 8.91, "PBE0-D3(BJ)": 8.71, "r²SCAN-D4": 8.45, "B2GP-PLYP-D3(BJ)": 8.64, "CCSD(T)": 8.79}, {"member": "WF2Cl3", "ωB97M-V": 8.81, "PBE0-D3(BJ)": 8.61, "r²SCAN-D4": 8.36, "B2GP-PLYP-D3(BJ)": 8.5, "CCSD(T)": 8.68}, {"member": "WFCl4", "ωB97M-V": 8.83, "PBE0-D3(BJ)": 8.6, "r²SCAN-D4": 8.37, "B2GP-PLYP-D3(BJ)": 8.46, "CCSD(T)": 8.66}, {"member": "WCl5", "ωB97M-V": 8.82, "PBE0-D3(BJ)": 8.55, "r²SCAN-D4": 8.33, "B2GP-PLYP-D3(BJ)": 8.41, "CCSD(T)": 8.62}], "agreement": {"margin": 0.05, "all methods": {"on_each_member's_sign": {"agree": 6, "disagree": 0}, "on_each_pair's_order": {"agree": 12, "disagree": 0, "too_close_to_tell": 3}}, "PBE0-D3(BJ) against ωB97M-V": {"on_each_member's_sign": {"agree": 6, "disagree": 0}, "on_each_pair's_order": {"agree": 12, "disagree": 0, "too_close_to_tell": 3}, "mean_difference": -0.21, "mean_absolute_difference_as_percent_of_the_mean_size": 2.4, "mean_absolute_difference_in_changes_between_members_as_percent_of_their_mean_size": 25.1}, "r²SCAN-D4 against ωB97M-V": {"on_each_member's_sign": {"agree": 6, "disagree": 0}, "on_each_pair's_order": {"agree": 12, "disagree": 0, "too_close_to_tell": 3}, "mean_difference": -0.47, "mean_absolute_difference_as_percent_of_the_mean_size": 5.3, "mean_absolute_difference_in_changes_between_members_as_percent_of_their_mean_size": 11.3}, "B2GP-PLYP-D3(BJ) against ωB97M-V": {"on_each_member's_sign": {"agree": 6, "disagree": 0}, "on_each_pair's_order": {"agree": 12, "disagree": 0, "too_close_to_tell": 3}, "mean_difference": -0.297, "mean_absolute_difference_as_percent_of_the_mean_size": 3.3, "mean_absolute_difference_in_changes_between_members_as_percent_of_their_mean_size": 63.2}, "CCSD(T) against ωB97M-V": {"on_each_member's_sign": {"agree": 6, "disagree": 0}, "on_each_pair's_order": {"agree": 12, "disagree": 0, "too_close_to_tell": 3}, "mean_difference": -0.132, "mean_absolute_difference_as_percent_of_the_mean_size": 1.5, "mean_absolute_difference_in_changes_between_members_as_percent_of_their_mean_size": 35.2}}}, {"quantity": "the adiabatic electron affinity, in eV", "methods_and_checks": ["Single points in PySCF, in a triple-zeta basis with diffuse functions (quadruple zeta for CCSD(T)), on ωB97X-D3(BJ) structures, with a shared spin–orbit shift and, unless the value is vertical, zero-point energy. A member may never have been made. Each ion has the lowest form that any start reached. Other isomers weren't searched for, and may lie lower. The check that follows covers only the members that are marked as within it. On 36 measured adiabatic electron affinities of transition metals' compounds (mostly oxides and carbonyls, with only two halides), ωB97M-V is off by a mean of 0.20 eV (9.8%), which passes the limit of 12% that was set beforehand, as do its trends."], "members": [{"member": "WF5", "ωB97M-V": 2.35, "PBE0-D3(BJ)": 2.24, "r²SCAN-D4": 2.13, "B2GP-PLYP-D3(BJ)": 2.27, "CCSD(T)": 2.39}, {"member": "WF4Cl", "ωB97M-V": 2.68, "PBE0-D3(BJ)": 2.49, "r²SCAN-D4": 2.26, "B2GP-PLYP-D3(BJ)": 2.53, "CCSD(T)": 2.66}, {"member": "WF3Cl2", "ωB97M-V": 3.09, "PBE0-D3(BJ)": 2.87, "r²SCAN-D4": 2.65, "B2GP-PLYP-D3(BJ)": 2.89, "CCSD(T)": 3.04}, {"member": "WF2Cl3", "ωB97M-V": 3.2, "PBE0-D3(BJ)": 2.96, "r²SCAN-D4": 2.75, "B2GP-PLYP-D3(BJ)": 2.98, "CCSD(T)": 3.13}, {"member": "WFCl4", "ωB97M-V": 3.38, "PBE0-D3(BJ)": 3.12, "r²SCAN-D4": 2.93, "B2GP-PLYP-D3(BJ)": 3.11, "CCSD(T)": 3.29}, {"member": "WCl5", "ωB97M-V": 3.58, "PBE0-D3(BJ)": 3.3, "r²SCAN-D4": 3.12, "B2GP-PLYP-D3(BJ)": 3.27, "CCSD(T)": 3.46}], "agreement": {"margin": 0.05, "all methods": {"on_each_member's_sign": {"agree": 6, "disagree": 0}, "on_each_pair's_order": {"agree": 15, "disagree": 0}}, "PBE0-D3(BJ) against ωB97M-V": {"on_each_member's_sign": {"agree": 6, "disagree": 0}, "on_each_pair's_order": {"agree": 15, "disagree": 0}, "mean_difference": -0.217, "mean_absolute_difference_as_percent_of_the_mean_size": 7.1, "mean_absolute_difference_in_changes_between_members_as_percent_of_their_mean_size": 12.9}, "r²SCAN-D4 against ωB97M-V": {"on_each_member's_sign": {"agree": 6, "disagree": 0}, "on_each_pair's_order": {"agree": 15, "disagree": 0}, "mean_difference": -0.407, "mean_absolute_difference_as_percent_of_the_mean_size": 13.3, "mean_absolute_difference_in_changes_between_members_as_percent_of_their_mean_size": 15.6}, "B2GP-PLYP-D3(BJ) against ωB97M-V": {"on_each_member's_sign": {"agree": 6, "disagree": 0}, "on_each_pair's_order": {"agree": 15, "disagree": 0}, "mean_difference": -0.205, "mean_absolute_difference_as_percent_of_the_mean_size": 6.7, "mean_absolute_difference_in_changes_between_members_as_percent_of_their_mean_size": 18.3}, "CCSD(T) against ωB97M-V": {"on_each_member's_sign": {"agree": 6, "disagree": 0}, "on_each_pair's_order": {"agree": 15, "disagree": 0}, "mean_difference": -0.0517, "mean_absolute_difference_as_percent_of_the_mean_size": 2.1, "mean_absolute_difference_in_changes_between_members_as_percent_of_their_mean_size": 12.3}}}, {"quantity": "the peak of the total cross section for ionisation by electrons, in Å²", "methods_and_checks": ["The binary-encounter-Bethe (BEB) model, on PySCF's Hartree–Fock orbitals with its threshold moved to DFT's ionisation energy, or on G₀W₀'s levels from ωB97X-D3(BJ). Both have core potentials beyond Ne. On 1 measured peak cross section of a transition metal's compound, BEB on Hartree–Fock's levels is off by 0.30 Å² (2.0%), but that is too few to judge."], "members": [{"member": "WF5", "BEB on Hartree–Fock's levels": 8.0, "BEB on G₀W₀'s levels": 9.99}, {"member": "WF4Cl", "BEB on Hartree–Fock's levels": 9.73, "BEB on G₀W₀'s levels": 11.9}, {"member": "WF3Cl2", "BEB on Hartree–Fock's levels": 11.7, "BEB on G₀W₀'s levels": 14.0}, {"member": "WF2Cl3", "BEB on Hartree–Fock's levels": 13.9, "BEB on G₀W₀'s levels": 16.5}, {"member": "WFCl4", "BEB on Hartree–Fock's levels": 16.1, "BEB on G₀W₀'s levels": 19.1}, {"member": "WCl5", "BEB on Hartree–Fock's levels": 18.4, "BEB on G₀W₀'s levels": 21.8}], "agreement": {"BEB on G₀W₀'s levels against BEB on Hartree–Fock's levels": {"on_each_member's_sign": {"agree": 6, "disagree": 0}, "on_each_pair's_order": {"agree": 15, "disagree": 0}, "mean_difference": 2.58, "mean_absolute_difference_as_percent_of_the_mean_size": 19.9, "mean_absolute_difference_in_changes_between_members_as_percent_of_their_mean_size": 13.4}}}, {"quantity": "the mean static electronic polarisability, in Å³", "methods_and_checks": ["ωB97M-V without its VV10 term, in PySCF, with all electrons in x2c-TZVPPall and diffuse functions. The polarisability is the electronic part alone, from the dipole in small static fields. The check that follows covers only the members that are marked as within it. On 16 measured polarisabilities (of hydrides, halides, three metallocenes and OsO4), ωB97M-V is off by a mean of 0.31 Å³ (3.6%), which passes the limit of 6% that was set beforehand, as do its trends."], "members": [{"member": "WF5", "ωB97M-V": 6.2}, {"member": "WF4Cl", "ωB97M-V": 8.29}, {"member": "WF3Cl2", "ωB97M-V": 10.6}, {"member": "WF2Cl3", "ωB97M-V": 13.2}, {"member": "WFCl4", "ωB97M-V": 15.6}, {"member": "WCl5", "ωB97M-V": 18.8}]}]}